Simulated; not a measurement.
{"formula": "Ti3Pd4Sb4", "space_group": "I-42m", "property": "band gap under pressure", "method": {"name": "r²SCAN, from cells of slightly less and more volume with the shape and atoms relaxed, at 0 K", "program": "dft", "known_error": "In our tests of r²SCAN on nine mostly stiff crystals without moments, the gap's dE/d ln V was on average 1.0 eV from the measured one and its dE/dP 7 meV per GPa, though a soft crystal's error per GPa can be many times that."}, "notes": ["The slopes leave out spin–orbit coupling, which can change them."], "caution": "Some of these results are doubtful; see the notes after them.", "structure": {"cell": {"a": 6.179, "c": 12.173}, "sites": [["Ti", "2a", 0, 0, 0], ["Ti", "4d", 0, 0.5, 0.25], ["Pd", "8i", 0.2358, 0.2358, 0.1293], ["Sb", "4c", 0, 0.5, 0], ["Sb", "4e", 0, 0, 0.2635]], "relaxed_in": "r²SCAN", "starting_structure": "a calculated one from the Open Quantum Materials Database"}, "values": {"gap_slope_with_pressure_meV_per_GPa": 4.5, "gap_slope_with_log_volume_eV": -0.53, "least_direct_gap_slope_with_log_volume_eV": -0.93, "hydrostatic_bulk_modulus_GPa": 117}, "ground_state": {"method": "r²SCAN", "program": "dft", "energy_above_hull_meV_per_atom": 0, "band_gap_eV": 0.75, "band_gap_with_spin_orbit_eV": 0.72, "magnetic_order": "none"}, "notes_on_the_results": {"notes": ["With 2% less and more volume (steps of 0.02 in ln V), and the shape and atoms relaxed, the pressure changes by +2.46 and −2.23 GPa, which is a bulk modulus of 117 GPa. Each 1% of volume changes a by 0.32% and c by 0.36%.", "The r²SCAN gap changes by +10 meV when squeezed and by −11 meV when stretched, so dE/d ln V is −0.53 eV and dE/dP is 4.5 meV per GPa.", "The least direct gap changes by +18 meV when squeezed and by −19 meV when stretched, so its dE/d ln V is −0.93 eV and its dE/dP is 7.9 meV per GPa.", "A slope of under 1 eV in the volume is within the method's error, so even its sign is unsure.", "The remaining notes are on the crystal's structure and ground state.", "Without spin–orbit coupling, a narrow gap in r²SCAN of a compound of Sb, Te, Hg or Tl can be too wide as well as too narrow."]}, "run_times": {"this_property": ["r²SCAN relaxation in a fixed cell, 5 runs (11 atoms, 200 k-points): from 10 s (1 step) to 20 s (3 steps) on 16 vCPUs (AMD EPYC), summing to 74 s.", "r²SCAN single point with band energies, 3 runs (11 atoms, 5×5×5 k-mesh, bands at 32 k-points): 30 to 31 s each on 4 vCPUs (AMD EPYC), summing to 92 s.", "Together these used 26 vCPU-minutes."]}}